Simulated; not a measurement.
{"formula": "Sc2Sn5", "space_group": "Pmmn", "property": "Mössbauer parameters", "of": {"nucleus": "119Sn"}, "method": {"name": "r²SCAN", "program": "dft", "known_error": "In our tests its isomer shifts missed 27 measured ones by 0.12 mm/s on average, and its splittings were typically a quarter off, and too large for tin(II)."}, "notes": ["The parameters are for atoms at rest. Velocities are for the γ ray of 23.87 keV. The splitting has the sign of eQVzz, for the excited level's tabulated quadrupole moment Q of −132 mb (Stone, IAEA, INDC(NDS)-0833, 2021). A site's number counts its element's sites in the structure's order.", "The isomer shift is against CaSnO₃ or SnO₂, from the density at the nucleus by a straight line that is fitted to the measured shifts of 27 sites. How well it ranks similar crystals hasn't been tested.", "Spin–orbit coupling is left out, which can move the gradients at and beside Sn. In our tests it moved some heavy elements' by next to nothing, and Bi's in Bi₂Se₃ by over half.", "The remaining notes are on the crystal's structure and ground state.", "r²SCAN puts grey tin, the reference for Sn, about 0.1 eV per atom too far below white tin, the metal (against the real difference in Mehl et al., arXiv:2010.07168). So a metal's formation energy can be about 0.1 eV too high for each Sn atom, as our fit to measured intermetallics also finds, with a wide scatter. That changes its energy above the hull only where elemental Sn is a competing phase."], "structure": {"origin_choice": 2, "cell": {"a": 4.273, "b": 4.274, "c": 18.534}, "sites": [["Sc", "2a", 0.25, 0.25, 0.1279], ["Sc", "2b", 0.25, 0.75, 0.2988], ["Sn", "2a", 0.25, 0.25, 0.4211], ["Sn", "2a", 0.25, 0.25, 0.5794], ["Sn", "2a", 0.25, 0.25, 0.8447], ["Sn", "2b", 0.25, 0.75, 0.7356], ["Sn", "2b", 0.25, 0.75, 0.9994]], "relaxed_in": "r²SCAN", "starting_structure": "a calculated one from the Open Quantum Materials Database"}, "values": {"sites": {"Sn1": {"isomer_shift_mm_per_s": 2.21, "quadrupole_splitting_mm_per_s": -0.7, "Vzz_1e21_V_per_m2": 8.28, "asymmetry": 0.28, "Vzz_axis": "along a"}, "Sn2": {"isomer_shift_mm_per_s": 2.21, "quadrupole_splitting_mm_per_s": -0.67, "Vzz_1e21_V_per_m2": 8.03, "asymmetry": 0.17, "Vzz_axis": "along b"}, "Sn3": {"isomer_shift_mm_per_s": 2.16, "quadrupole_splitting_mm_per_s": -1.59, "Vzz_1e21_V_per_m2": 18.3, "asymmetry": 0.57, "Vzz_axis": "along c"}, "Sn4": {"isomer_shift_mm_per_s": 2.15, "quadrupole_splitting_mm_per_s": -1.4, "Vzz_1e21_V_per_m2": 15.7, "asymmetry": 0.7, "Vzz_axis": "along c"}, "Sn5": {"isomer_shift_mm_per_s": 2.18, "quadrupole_splitting_mm_per_s": 0.79, "Vzz_1e21_V_per_m2": -9.58, "asymmetry": 0.04, "Vzz_axis": "along c"}}, "mean_isomer_shift_mm_per_s": 2.18}, "ground_state": {"method": "r²SCAN", "program": "dft", "energy_above_hull_meV_per_atom": 14, "magnetic_order": "none"}, "notes_on_the_results": {"notes": ["At Sn1, a coarser mesh of k-points changes the quadrupole splitting by 0.04 mm/s.", "At Sn2, a coarser mesh of k-points changes the quadrupole splitting by 0.04 mm/s.", "By Löwdin's projections, Sn3's valence shell holds 1.48 s and 2.88 p electrons, of which the p orbital along the axis of Vzz holds 0.80 electrons, and the two across it 1.04 each on average; Sn4's valence shell holds 1.49 s and 2.90 p electrons, of which the p orbital along the axis of Vzz holds 0.82 electrons, and the two across it 1.04 each on average; Sn5's valence shell holds 1.47 s and 2.72 p electrons, of which the p orbital along the axis of Vzz holds 1.04 electrons, and the two across it 0.84 each on average. These counts move charge from anions to cations, so they compare only between sites with like neighbours, and to about 0.03 electron. In our tests such counts followed large changes of a gradient, but not always those of about 10%. In a few test crystals an s electron was worth about +3.6 mm/s of shift, and a p electron −0.4."]}, "run_times": {"this_property": ["r²SCAN single point with electric field gradients, 2 runs (14 atoms): 22 s (624 k-points) and 23 s (256 k-points) on 16 vCPUs (AMD EPYC).", "r²SCAN single point (14 atoms, 256 k-points): 12 s on 16 vCPUs (AMD EPYC).", "Together these used 15 vCPU-minutes."]}}